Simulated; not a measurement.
{"step": "AlI3* → AlI2* + I*", "covered_by": "I*, 10 in the cell, or 6.8 a nm²", "face": "θ-CuAl₂(001)", "about": "Part of a network of reactions for the thermal atomic layer deposition of CuAl2 on itself. The slab was cut from the crystal at rev-vdW-DF2's lattice (a = 6.044, c = 4.870 Å), and is 7.1 Å thick, with its lowest 55% of atoms held and Al outermost. In rev-vdW-DF2 it had the lowest surface energy of 29 endings of 9 low-index faces that aren't polar, each in its smallest cell, at chemical potentials midway between those of the film's equilibria with its two neighbouring solids. In rev-vdW-DF2's tests of this slab with Cl, CO and an adatom, a finer k-mesh than the energies' moved an energy of adsorption by up to 0.07 eV (5.8%), a wider cell (where the site was the same) by 0.02 eV (1.8%), and more held layers by 0.10 eV (8.0%), where the percentages are of those energies' mean size. The film is taken to be this form of the crystal, though it may grow in another, or be amorphous.", "method": "Plane-wave PAW DFT in our DFT code. rev-vdW-DF2 made the structures and vibrations, from starts that learned potentials proposed, and r²SCAN+rVV10, optB88-vdW and RPBE are single points on those structures. optB88-vdW is close kin to rev-vdW-DF2, so their agreement shows little. RPBE has no dispersion, so it binds large fragments too weakly, to the slab and to each other. A star marks what is adsorbed. Energies are electronic, with no zero-point energy unless they say so. PET-MAD ran with D3 dispersion. The slab is Al64Cu24, with its lowest 48 atoms held, in a cell of 1.46 nm² by 27.5 Å, with a dipole correction. Its k-mesh is 3×3 for structures and 3×3 for energies, which are extrapolated from a Gaussian smearing of 0.2 eV. Each energy had a search for lower electronic states. rev-vdW-DF2's also tested for a magnet, and the other methods have spin only where it found one. In a bond or a structure the slab's atoms are marked (s) and the layer's (l), and z is from the slab's highest atom under the layer alone. Atoms count as bonded within 1.22 times the sum of their covalent radii plus 0.1 Å, and hollows of different stacking aren't told apart. Wavenumbers are with the slab held still, so by the reduced mass the stretch of a bond to one of its atoms is too low, by up to about half where that atom is much the lighter. The layer is held still too, so the stretch of a heavy atom's bond to one of its light atoms can be several times too low. The layer's copies are spectators, and whatever the equation names is added to them. Every structure has that same count, which stay whole on the slab but are arranged anew, and its energy is taken against the layer alone, as its own search arranged it, which needn't be the lowest way. What is added can squeeze the spectators into the rest of a small cell, which can cost more than on a wide face at this coverage. Only a metal atom that is added, bare or in a complex, may bond to spectators, and not if one of its ligands is their like. Any other bond to one counts as another species, and so as another step. Whether such a layer would form, or last at a process's temperature, isn't tested here. Each reactant and product is at its lowest found, in a cell of its own with the whole layer. But AlI3* was sought by landing the free molecule, so a lower form may lie behind a barrier. A path may pass through such a form, and the values still count from the given one.", "the_layer_alone_in_rev-vdW-DF2": {"copies_by_their_bonds": {"I to 1 Al": 5, "I to 2 Al": 3, "I to 3 Al": 2}}, "search": "The learned potential PET-MAD began 36 scans and 80 guesses with the bonds half made, tried tops in 64 further arrangements of the spectators, and refined the lowest.", "known_errors": ["Against 15 barriers of small molecules on Ru, Rh, Ir and NiAl, derived from measurements (three are those of functionals that match molecular beams, one of them RPBE), the mean absolute error was 0.41 eV (46% of the mean size) in rev-vdW-DF2, 0.50 (55%) in r²SCAN+rVV10, 0.35 (39%) in optB88-vdW and 0.16 (18%) in RPBE. On average rev-vdW-DF2 put the 7 from the gas 0.56 eV (77%) too low, the 5 splittings on the surface 0.29 eV (31%) too low and the 3 recombinations 0.28 eV (22%) too high. In rev-vdW-DF2, 29 differences between them of over 0.2 eV (0.87 on average) were 58% off, and 86% had the right sign. So rev-vdW-DF2 missed our pass mark (0.2 eV and 25%, with differences under 50% off and 85% right in sign). RPBE met it. Trends between faces are barely tested. No measured case had a halogen, a precursor or a large ligand, or was on Mo or a silicide.", "In all 26 whole reactions that were checked against tabulated enthalpies (of metal halides, carbonyls and RuO₄), all four methods put the way from the gaseous precursor to the film too far uphill, by a mean 1.6 to 1.9 eV a molecule (47% to 57% of the mean size). Their spread doesn't show this error, and how it's shared among the steps is unknown.", "That check is of clean faces. Among spectators only two values were checked, water's binding among O on Ru and CO's barrier to burning among O on Rh (with 0.44 of a layer, against the measured 0.5), and the mean absolute error was 0.18 eV (20% of the mean size) in rev-vdW-DF2, 0.33 (37%) in r²SCAN+rVV10, 0.18 (21%) in optB88-vdW and 0.27 (30%) in RPBE. These are too few for a pass.", "A lower arrangement may exist. A fragment that is no step's reactant has seldom had such a start.", "Of 161 random states and tops on covered faces, a search twice as long from another seed found one lower by over 0.1 eV for 29 (18%), by 1.12 eV at most, and only a higher one for 25. It found one for 1 of the 2 that had none.", "In 14 random cases with no spin in the narrower cells, VASP's r²SCAN+rVV10 gave the saddles' heights over their two ends within 0.008 eV of this program's on average (1.0% of their mean size), and 0.04 eV at worst."], "outcome": "Its barrier is unknown, which doesn't show that the step is slow. At the top that was found, a spectator had reacted or been pushed off, or an atom of the slab had left its site. That may mean that the layer leaves it no room or reacts with it, or only that the search failed.", "notes": ["AlI3* is bound differently on the clean face (Al to 1 Al; I to 1 Al (×2)), so the two faces' values are of unlike states."], "doubts": ["Some of these results are doubtful; see the notes after them."], "notes_on_the_results": {"doubts": ["AlI3*, with the layer, moves an atom of the slab by about 0.76 Å, so it doesn't simply lie on the face as that was cut.", "In rev-vdW-DF2 1 of 5 starts of AlI3* on the clean face didn't stay as they were. The lowest of those became AlI2* + I*, 0.08 eV above the given state, which may be short-lived.", "I*, with the layer, moves an atom of the slab by about 1.59 Å, so it doesn't simply lie on the face as that was cut."]}, "run_times": ["a search for a fragment's layers with the learned potential PET-MAD (104 atoms): 2,103 s on 16 vCPUs (AMD EPYC).", "anneals by molecular dynamics, and relaxations with a learned potential, and not DFT (98 atoms): 121 s on one shared H100.", "relaxations with a learned potential, and not DFT (98 atoms): 1 s on one shared H100.", "rev-vdW-DF2 relaxation of a slab in our DFT code, 4 runs (98 atoms): 152 to 297 s each on 16 vCPUs (AMD EPYC).", "rev-vdW-DF2 single point on a slab in our DFT code, with a search for lower electronic states, 4 runs (98 to 102 atoms): 34 to 349 s each on 16 vCPUs (AMD EPYC).", "a search for a fragment's poses with the learned potential PET-MAD (92 atoms): 682 s on 16 vCPUs (AMD EPYC).", "a search for a step's saddles with the learned potential PET-MAD, 2 runs (92 to 102 atoms): 537 to 1,075 s each on 16 vCPUs (AMD EPYC, Intel Xeon).", "a search for a fragment's poses among spectators with the learned potential PET-MAD (102 atoms): 1,459 s on 16 vCPUs (Intel Xeon).", "rev-vdW-DF2 search for a saddle and its ends in our DFT code, with the learned potential PET-MAD choosing the steps (102 atoms): 908 s on 16 vCPUs (AMD EPYC).", "r²SCAN+rVV10 single point on a slab in our DFT code, with a search for lower electronic states, 2 runs (98 to 102 atoms): 141 to 236 s each on 16 vCPUs (AMD EPYC, Intel Xeon).", "optB88-vdW single point on a slab in our DFT code, with a search for lower electronic states, 2 runs (98 to 102 atoms): 135 to 175 s each on 16 vCPUs (Intel Xeon).", "RPBE single point on a slab in our DFT code, with a search for lower electronic states, 2 runs (98 to 102 atoms): 36 to 40 s each on 16 vCPUs (AMD EPYC).", "rev-vdW-DF2 relaxation of a held top in our DFT code, with the learned potential PET-MAD choosing the steps (102 atoms): 558 s on 16 vCPUs (Intel Xeon).", "rev-vdW-DF2 force constants of an adsorbate by finite differences in our DFT code (102 atoms): 1,629 s on 16 vCPUs (Intel Xeon)."]}